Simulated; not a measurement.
{"formula": "Sr2CoFeO6", "space_group": "Cmmm", "property": "orbital make-up of the electronic states", "method": {"name": "r²SCAN+U (U = 2.3 eV on Co and 2.5 eV on Fe), with Löwdin's projections of the states", "program": "our DFT code", "known_error": "In our tests on eleven compounds of Cr to Ni, VASP's U, which acts on other orbitals than our DFT code's, gave the d states 1 to 9 points more of the valence edge, in one made the lowest empty state another band's, and moved the d states' centre up by up to 0.4 eV and the anion's p down by up to 0.6 in the five where those were compared, while another choice of orbitals often changes a share by 10 to 60% of itself."}, "notes": ["Our DFT code projects the states on free atoms' orbitals, made orthogonal by Löwdin's method, and our own script averages over energy, so counts and shares are approximate.", "A shell's centre is the mean energy of the middle 80% of its filled states, over all its element's atoms, and its marks are the means around their 10% and 90% points. Its count includes its share of the bonds, so a formally empty shell has one too.", "What a shell has below the lowest energy that is counted, as in the 2s bands of N, O and F, is left out, so its count can be short.", "Energies are from the Fermi level, and states are counted down to −12 eV. A shell may have gaps between its marks, so its centre is a mean and needn't be a level. Weight in a distant band can pull a mark far out, and the centre too.", "The U lowers the filled states of the shell that it acts on and raises the empty ones, so these figures depend on its size.", "Densities of states are of both spins, and are converged to about 5%, except beside narrow peaks and in dips. Those at the Fermi level are averaged over about 0.1 eV, so beside a steep edge they take in its tail.", "The rest of the states lies in shells that aren't named, such as most elements' outer s, or in no orbital, as between the atoms. Most metals' empty p shells aren't projected on, so their neighbours' counts and shares take in part of that weight.", "The empty d shell of Sr is projected on for the shares, and not for the counts.", "The d shell of Sr is wide enough to take in part of the neighbours' states, so its weight at the Fermi level can be too high.", "The remaining notes are on the crystal's structure and ground state.", "r²SCAN+U can choose the wrong magnetic order, or give one to a crystal that really has none.", "With a U, an order of the d orbitals can distort a crystal far more than it really does."], "caution": "The crystal's structure or ground state is in some doubt; see the notes after the results.", "values": {"filled_shells": {"Co 3d": {"electrons_per_atom": 6.8, "centre_eV": -5.07, "lower_mark_eV": -7.1, "upper_mark_eV": -1.6}, "Fe 3d": {"electrons_per_atom": 5.6, "centre_eV": -5.88, "lower_mark_eV": -7.3, "upper_mark_eV": -2.2}, "O 2p": {"electrons_per_atom": 5.1, "centre_eV": -2.53, "lower_mark_eV": -5.6, "upper_mark_eV": -0.7}}, "states_at_the_fermi_level_per_eV_per_atom": 0.15, "mean_states_per_eV_per_atom_in_ranges_from_the_fermi_level": {"−1.5 to 0 eV": 0.76, "−0.3 to 0 eV": 0.27, "0 to 0.3 eV": 0.12, "0 to 1.5 eV": 0.23}, "shares_at_the_fermi_level_percent": {"O 2p": 81, "Co 3d": 8, "Fe 3d": 7, "Sr 4d": 1, "the rest": 4}, "states_at_the_fermi_level_per_eV_per_atom_of_its_element": {"Sr 4d": 0.004, "Co 3d": 0.12, "Fe 3d": 0.11, "O 2p": 0.21}}, "structure": {"cell": {"a": 7.562, "b": 7.758, "c": 3.882}, "sites": [["Sr", "4e", 0.25, 0.25, 0], ["Co", "2c", 0.5, 0, 0.5], ["Fe", "2d", 0, 0, 0.5], ["O", "2a", 0, 0, 0], ["O", "2b", 0.5, 0, 0], ["O", "4h", 0.26, 0, 0.5], ["O", "4j", 0, 0.2387, 0.5]], "relaxed_in": "r²SCAN+U (U = 2.3 eV on Co and 2.5 eV on Fe)", "starting_structure": "a calculated one from the Materials Project"}, "ground_state": {"method": "r²SCAN+U", "program": "our DFT code", "energy_above_hull_meV_per_atom": 39, "magnetic_order": "ferromagnetic"}, "notes_on_the_results": {"notes": ["Within 1.5 eV of the Fermi level the density of states, per eV and atom and averaged over about 0.1 eV, is highest (1.15) at −1.30 eV. It stays above half of that from −2.38 to −0.43 eV, which reaches beyond those 1.5 eV. Within 1.5 eV of the Fermi level it is lowest (0.067) at +0.45 eV.", "The remaining notes are on the crystal's structure and ground state.", "The crystal's relaxation began in space group P4/mmm with 10 atoms in the primitive cell, and didn't keep that symmetry.", "Another structure of this formula, one from the Materials Project in space group I4/mmm, lies 7 meV per atom below the crystal.", "The electrons with a U may settle in several states, and this is the lowest that a search found in this cell.", "The crystal comes out as a metal with its U, which suits insulators: a U favours moments, and an order of charges or orbitals that would open a gap can be missed."]}, "run_times": {"this_property": ["Our DFT code, r²SCAN+U single point with density of states, 2 runs (10 atoms, 441 k-points, 2,448-point k-mesh for the density of states, spin-polarised): 59 to 73 s each on 16 vCPUs (Intel Xeon).", "Of these, the runs added for the analysis of the shells (methods run: r²SCAN+U) used 19 vCPU-minutes.", "Of these, the runs added for the analysis of the Fermi level (methods run: r²SCAN+U) used 16 vCPU-minutes.", "A calculation may also rest on runs that weren't added for it."]}}